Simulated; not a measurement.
{"series": "A molecule breaks one of a surface atom's bonds (the proton's relay: none; the surface: Ge(111), with one H on each top Ge atom; the site: 1; the bond: to *Ge (a back bond); the atom's end groups: (CH₃); the atom's bonds to the solid: 3)", "what_changes": "the etchant", "about": "These values are gathered from the members' own records, and the series may have further members that aren't given here. A pair of members is compared in the methods that have both. The methods disagree on it if two put it in opposite orders, each by more than any stated margin, and it's otherwise too close to tell if one is within that margin. Signs are counted likewise. A percentage is null where the mean size is within the margin. Agreement between methods doesn't show that they're right.", "quantities": [{"quantity": "the barrier from the lowest earlier minimum on the surface to the saddle, in eV", "methods_and_checks": ["Plane-wave PAW DFT on slabs in the DFT code, with no zero-point terms. A learned potential proposed the structures, r²SCAN+rVV10 converged them, and any other method is a single point on those. Where 17 saddles from the same search were set against experiments, mostly for small molecules on silicon and metals, r²SCAN+rVV10's energy from the gas was off by 0.38 eV on average (70% of their mean size), and too low in 16. Against seven measured activation energies of eliminations from silanes, halodisilanes and germanes in the gas, r²SCAN+rVV10 with zero-point terms was off by 0.18 eV on average (8%), and missed our mark on the changes between like reactions (0.28 eV off, or about 100% of their mean size). On those molecules ωB97M-V (7%) and CCSD(T) (5%) met our marks. The highest step of one atom's removal didn't predict the measured activation energies of eight whole etches of Si and SiO₂, and missed our mark. Three of those, all by halogens or their atoms, had a stage for which no path to a stable product was found, and the other five were off by 0.8 eV on average (about 80%). RPBE has no dispersion term, so can put a state that dispersion binds, as it does a large adsorbed molecule, far too high. The methods' agreement is therefore also counted without it."], "members": [{"member": "HCl", "note": "Its own record lists a doubt.", "r²SCAN+rVV10": 1.74, "HSE06-D3(BJ)": 1.89, "rev-vdW-DF2": 1.65, "RPBE": 2.04, "ωB97M-V": 1.97}, {"member": "HF", "r²SCAN+rVV10": 2.01, "HSE06-D3(BJ)": 2.25, "rev-vdW-DF2": 1.96, "RPBE": 2.23, "ωB97M-V": 2.22}], "agreement": {"margin": 0.03, "all methods but RPBE": {"on_each_member's_sign": {"agree": 2, "disagree": 0}, "on_each_pair's_order": {"agree": 1, "disagree": 0}}, "all methods": {"on_each_member's_sign": {"agree": 2, "disagree": 0}, "on_each_pair's_order": {"agree": 1, "disagree": 0}}, "HSE06-D3(BJ) against r²SCAN+rVV10": {"on_each_member's_sign": {"agree": 2, "disagree": 0}, "on_each_pair's_order": {"agree": 1, "disagree": 0}, "mean_difference": 0.195, "mean_absolute_difference_as_percent_of_the_mean_size": 10.4, "mean_absolute_difference_in_changes_between_members_as_percent_of_their_mean_size": 33.3}, "rev-vdW-DF2 against r²SCAN+rVV10": {"on_each_member's_sign": {"agree": 2, "disagree": 0}, "on_each_pair's_order": {"agree": 1, "disagree": 0}, "mean_difference": -0.07, "mean_absolute_difference_as_percent_of_the_mean_size": 3.7, "mean_absolute_difference_in_changes_between_members_as_percent_of_their_mean_size": 14.8}, "ωB97M-V against r²SCAN+rVV10": {"on_each_member's_sign": {"agree": 2, "disagree": 0}, "on_each_pair's_order": {"agree": 1, "disagree": 0}, "mean_difference": 0.22, "mean_absolute_difference_as_percent_of_the_mean_size": 11.7, "mean_absolute_difference_in_changes_between_members_as_percent_of_their_mean_size": 7.4}, "RPBE against r²SCAN+rVV10": {"on_each_member's_sign": {"agree": 2, "disagree": 0}, "on_each_pair's_order": {"agree": 1, "disagree": 0}, "mean_difference": 0.26, "mean_absolute_difference_as_percent_of_the_mean_size": 13.9, "mean_absolute_difference_in_changes_between_members_as_percent_of_their_mean_size": 29.6}}}, {"quantity": "the largest rise on the whole way from the reactants to the products, any desorption included, in eV", "methods_and_checks": ["Plane-wave PAW DFT on slabs in the DFT code, with no zero-point terms. A learned potential proposed the structures, r²SCAN+rVV10 converged them, and any other method is a single point on those. Where 17 saddles from the same search were set against experiments, mostly for small molecules on silicon and metals, r²SCAN+rVV10's energy from the gas was off by 0.38 eV on average (70% of their mean size), and too low in 16. Against seven measured activation energies of eliminations from silanes, halodisilanes and germanes in the gas, r²SCAN+rVV10 with zero-point terms was off by 0.18 eV on average (8%), and missed our mark on the changes between like reactions (0.28 eV off, or about 100% of their mean size). On those molecules ωB97M-V (7%) and CCSD(T) (5%) met our marks. The highest step of one atom's removal didn't predict the measured activation energies of eight whole etches of Si and SiO₂, and missed our mark. Three of those, all by halogens or their atoms, had a stage for which no path to a stable product was found, and the other five were off by 0.8 eV on average (about 80%). RPBE has no dispersion term, so can put a state that dispersion binds, as it does a large adsorbed molecule, far too high. The methods' agreement is therefore also counted without it."], "members": [{"member": "HCl", "note": "Its own record lists a doubt.", "r²SCAN+rVV10": 1.74, "HSE06-D3(BJ)": 1.89, "rev-vdW-DF2": 1.65, "RPBE": 2.07, "ωB97M-V": 1.97}, {"member": "HF", "r²SCAN+rVV10": 2.01, "HSE06-D3(BJ)": 2.25, "rev-vdW-DF2": 1.96, "RPBE": 2.23, "ωB97M-V": 2.22}], "agreement": {"margin": 0.03, "all methods but RPBE": {"on_each_member's_sign": {"agree": 2, "disagree": 0}, "on_each_pair's_order": {"agree": 1, "disagree": 0}}, "all methods": {"on_each_member's_sign": {"agree": 2, "disagree": 0}, "on_each_pair's_order": {"agree": 1, "disagree": 0}}, "HSE06-D3(BJ) against r²SCAN+rVV10": {"on_each_member's_sign": {"agree": 2, "disagree": 0}, "on_each_pair's_order": {"agree": 1, "disagree": 0}, "mean_difference": 0.195, "mean_absolute_difference_as_percent_of_the_mean_size": 10.4, "mean_absolute_difference_in_changes_between_members_as_percent_of_their_mean_size": 33.3}, "rev-vdW-DF2 against r²SCAN+rVV10": {"on_each_member's_sign": {"agree": 2, "disagree": 0}, "on_each_pair's_order": {"agree": 1, "disagree": 0}, "mean_difference": -0.07, "mean_absolute_difference_as_percent_of_the_mean_size": 3.7, "mean_absolute_difference_in_changes_between_members_as_percent_of_their_mean_size": 14.8}, "ωB97M-V against r²SCAN+rVV10": {"on_each_member's_sign": {"agree": 2, "disagree": 0}, "on_each_pair's_order": {"agree": 1, "disagree": 0}, "mean_difference": 0.22, "mean_absolute_difference_as_percent_of_the_mean_size": 11.7, "mean_absolute_difference_in_changes_between_members_as_percent_of_their_mean_size": 7.4}, "RPBE against r²SCAN+rVV10": {"on_each_member's_sign": {"agree": 2, "disagree": 0}, "on_each_pair's_order": {"agree": 1, "disagree": 0}, "mean_difference": 0.275, "mean_absolute_difference_as_percent_of_the_mean_size": 14.7, "mean_absolute_difference_in_changes_between_members_as_percent_of_their_mean_size": 40.7}}}, {"quantity": "the saddle's energy from the gas, in eV", "methods_and_checks": ["Plane-wave PAW DFT on slabs in the DFT code, with no zero-point terms. A learned potential proposed the structures, r²SCAN+rVV10 converged them, and any other method is a single point on those. Where 17 saddles from the same search were set against experiments, mostly for small molecules on silicon and metals, r²SCAN+rVV10's energy from the gas was off by 0.38 eV on average (70% of their mean size), and too low in 16. Against seven measured activation energies of eliminations from silanes, halodisilanes and germanes in the gas, r²SCAN+rVV10 with zero-point terms was off by 0.18 eV on average (8%), and missed our mark on the changes between like reactions (0.28 eV off, or about 100% of their mean size). On those molecules ωB97M-V (7%) and CCSD(T) (5%) met our marks. The highest step of one atom's removal didn't predict the measured activation energies of eight whole etches of Si and SiO₂, and missed our mark. Three of those, all by halogens or their atoms, had a stage for which no path to a stable product was found, and the other five were off by 0.8 eV on average (about 80%). RPBE has no dispersion term, so can put a state that dispersion binds, as it does a large adsorbed molecule, far too high. The methods' agreement is therefore also counted without it."], "members": [{"member": "HCl", "note": "Its own record lists a doubt.", "r²SCAN+rVV10": 1.59, "HSE06-D3(BJ)": 1.69, "rev-vdW-DF2": 1.49, "RPBE": 2.07, "ωB97M-V": 1.83}, {"member": "HF", "r²SCAN+rVV10": 1.84, "HSE06-D3(BJ)": 2.09, "rev-vdW-DF2": 1.81, "RPBE": 2.22, "ωB97M-V": 2.08}], "agreement": {"margin": 0.03, "all methods but RPBE": {"on_each_member's_sign": {"agree": 2, "disagree": 0}, "on_each_pair's_order": {"agree": 1, "disagree": 0}}, "all methods": {"on_each_member's_sign": {"agree": 2, "disagree": 0}, "on_each_pair's_order": {"agree": 1, "disagree": 0}}, "HSE06-D3(BJ) against r²SCAN+rVV10": {"on_each_member's_sign": {"agree": 2, "disagree": 0}, "on_each_pair's_order": {"agree": 1, "disagree": 0}, "mean_difference": 0.175, "mean_absolute_difference_as_percent_of_the_mean_size": 10.2, "mean_absolute_difference_in_changes_between_members_as_percent_of_their_mean_size": 60.0}, "rev-vdW-DF2 against r²SCAN+rVV10": {"on_each_member's_sign": {"agree": 2, "disagree": 0}, "on_each_pair's_order": {"agree": 1, "disagree": 0}, "mean_difference": -0.065, "mean_absolute_difference_as_percent_of_the_mean_size": 3.8, "mean_absolute_difference_in_changes_between_members_as_percent_of_their_mean_size": 28.0}, "ωB97M-V against r²SCAN+rVV10": {"on_each_member's_sign": {"agree": 2, "disagree": 0}, "on_each_pair's_order": {"agree": 1, "disagree": 0}, "mean_difference": 0.24, "mean_absolute_difference_as_percent_of_the_mean_size": 14.0, "mean_absolute_difference_in_changes_between_members_as_percent_of_their_mean_size": 0.0}, "RPBE against r²SCAN+rVV10": {"on_each_member's_sign": {"agree": 2, "disagree": 0}, "on_each_pair's_order": {"agree": 1, "disagree": 0}, "mean_difference": 0.43, "mean_absolute_difference_as_percent_of_the_mean_size": 25.1, "mean_absolute_difference_in_changes_between_members_as_percent_of_their_mean_size": 40.0}}}, {"quantity": "the adsorption energy, in eV", "methods_and_checks": ["Plane-wave PAW DFT on slabs in the DFT code, with no zero-point terms. A learned potential proposed the structures, r²SCAN+rVV10 converged them, and any other method is a single point on those. Where 17 saddles from the same search were set against experiments, mostly for small molecules on silicon and metals, r²SCAN+rVV10's energy from the gas was off by 0.38 eV on average (70% of their mean size), and too low in 16. Against seven measured activation energies of eliminations from silanes, halodisilanes and germanes in the gas, r²SCAN+rVV10 with zero-point terms was off by 0.18 eV on average (8%), and missed our mark on the changes between like reactions (0.28 eV off, or about 100% of their mean size). On those molecules ωB97M-V (7%) and CCSD(T) (5%) met our marks. The highest step of one atom's removal didn't predict the measured activation energies of eight whole etches of Si and SiO₂, and missed our mark. Three of those, all by halogens or their atoms, had a stage for which no path to a stable product was found, and the other five were off by 0.8 eV on average (about 80%). RPBE has no dispersion term, so can put a state that dispersion binds, as it does a large adsorbed molecule, far too high. The methods' agreement is therefore also counted without it."], "members": [{"member": "HCl", "note": "Its own record lists a doubt.", "r²SCAN+rVV10": -0.15, "HSE06-D3(BJ)": -0.2, "rev-vdW-DF2": -0.16, "RPBE": 0.04, "ωB97M-V": -0.14}, {"member": "HF", "r²SCAN+rVV10": -0.18, "HSE06-D3(BJ)": -0.16, "rev-vdW-DF2": -0.16, "RPBE": -0.01, "ωB97M-V": -0.13}], "agreement": {"margin": 0.03, "all methods but RPBE": {"on_each_member's_sign": {"agree": 2, "disagree": 0}, "on_each_pair's_order": {"agree": 0, "disagree": 0, "too_close_to_tell": 1}}, "all methods": {"on_each_member's_sign": {"agree": 0, "disagree": 1, "too_close_to_tell": 1}, "on_each_pair's_order": {"agree": 0, "disagree": 1}}, "HSE06-D3(BJ) against r²SCAN+rVV10": {"on_each_member's_sign": {"agree": 2, "disagree": 0}, "on_each_pair's_order": {"agree": 0, "disagree": 0, "too_close_to_tell": 1}, "mean_difference": -0.015, "mean_absolute_difference_as_percent_of_the_mean_size": 21.2, "mean_absolute_difference_in_changes_between_members_as_percent_of_their_mean_size": null}, "rev-vdW-DF2 against r²SCAN+rVV10": {"on_each_member's_sign": {"agree": 2, "disagree": 0}, "on_each_pair's_order": {"agree": 0, "disagree": 0, "too_close_to_tell": 1}, "mean_difference": 0.005, "mean_absolute_difference_as_percent_of_the_mean_size": 9.1, "mean_absolute_difference_in_changes_between_members_as_percent_of_their_mean_size": null}, "ωB97M-V against r²SCAN+rVV10": {"on_each_member's_sign": {"agree": 2, "disagree": 0}, "on_each_pair's_order": {"agree": 0, "disagree": 0, "too_close_to_tell": 1}, "mean_difference": 0.03, "mean_absolute_difference_as_percent_of_the_mean_size": 18.2, "mean_absolute_difference_in_changes_between_members_as_percent_of_their_mean_size": null}, "RPBE against r²SCAN+rVV10": {"on_each_member's_sign": {"agree": 0, "disagree": 1, "too_close_to_tell": 1}, "on_each_pair's_order": {"agree": 0, "disagree": 0, "too_close_to_tell": 1}, "mean_difference": 0.18, "mean_absolute_difference_as_percent_of_the_mean_size": 109.1, "mean_absolute_difference_in_changes_between_members_as_percent_of_their_mean_size": null}}}, {"quantity": "the reaction energy, in eV", "methods_and_checks": ["Plane-wave PAW DFT on slabs in the DFT code, with no zero-point terms. A learned potential proposed the structures, r²SCAN+rVV10 converged them, and any other method is a single point on those. Where 17 saddles from the same search were set against experiments, mostly for small molecules on silicon and metals, r²SCAN+rVV10's energy from the gas was off by 0.38 eV on average (70% of their mean size), and too low in 16. Against seven measured activation energies of eliminations from silanes, halodisilanes and germanes in the gas, r²SCAN+rVV10 with zero-point terms was off by 0.18 eV on average (8%), and missed our mark on the changes between like reactions (0.28 eV off, or about 100% of their mean size). On those molecules ωB97M-V (7%) and CCSD(T) (5%) met our marks. The highest step of one atom's removal didn't predict the measured activation energies of eight whole etches of Si and SiO₂, and missed our mark. Three of those, all by halogens or their atoms, had a stage for which no path to a stable product was found, and the other five were off by 0.8 eV on average (about 80%). RPBE has no dispersion term, so can put a state that dispersion binds, as it does a large adsorbed molecule, far too high. The methods' agreement is therefore also counted without it."], "members": [{"member": "HCl", "note": "Its own record lists a doubt. It's to the lowest product found. The path's own is +0.44 eV in r²SCAN+rVV10. ", "r²SCAN+rVV10": 0.38, "HSE06-D3(BJ)": 0.44, "rev-vdW-DF2": 0.41, "RPBE": 0.95, "ωB97M-V": 0.39}, {"member": "HF", "note": "It's to the lowest product found. The path's own is +0.51 eV in r²SCAN+rVV10. ", "r²SCAN+rVV10": 0.35, "HSE06-D3(BJ)": 0.58, "rev-vdW-DF2": 0.46, "RPBE": 0.89, "ωB97M-V": 0.4}], "agreement": {"margin": 0.03, "all methods but RPBE": {"on_each_member's_sign": {"agree": 2, "disagree": 0}, "on_each_pair's_order": {"agree": 0, "disagree": 0, "too_close_to_tell": 1}}, "all methods": {"on_each_member's_sign": {"agree": 2, "disagree": 0}, "on_each_pair's_order": {"agree": 0, "disagree": 1}}, "HSE06-D3(BJ) against r²SCAN+rVV10": {"on_each_member's_sign": {"agree": 2, "disagree": 0}, "on_each_pair's_order": {"agree": 0, "disagree": 0, "too_close_to_tell": 1}, "mean_difference": 0.145, "mean_absolute_difference_as_percent_of_the_mean_size": 39.7, "mean_absolute_difference_in_changes_between_members_as_percent_of_their_mean_size": 566.7}, "rev-vdW-DF2 against r²SCAN+rVV10": {"on_each_member's_sign": {"agree": 2, "disagree": 0}, "on_each_pair's_order": {"agree": 0, "disagree": 0, "too_close_to_tell": 1}, "mean_difference": 0.07, "mean_absolute_difference_as_percent_of_the_mean_size": 19.2, "mean_absolute_difference_in_changes_between_members_as_percent_of_their_mean_size": 266.7}, "ωB97M-V against r²SCAN+rVV10": {"on_each_member's_sign": {"agree": 2, "disagree": 0}, "on_each_pair's_order": {"agree": 0, "disagree": 0, "too_close_to_tell": 1}, "mean_difference": 0.03, "mean_absolute_difference_as_percent_of_the_mean_size": 8.2, "mean_absolute_difference_in_changes_between_members_as_percent_of_their_mean_size": 133.3}, "RPBE against r²SCAN+rVV10": {"on_each_member's_sign": {"agree": 2, "disagree": 0}, "on_each_pair's_order": {"agree": 0, "disagree": 0, "too_close_to_tell": 1}, "mean_difference": 0.555, "mean_absolute_difference_as_percent_of_the_mean_size": 152.1, "mean_absolute_difference_in_changes_between_members_as_percent_of_their_mean_size": 100.0}}}]}